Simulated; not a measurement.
{"formula": "Ba2Zr7O16", "space_group": "R-3", "property": "point defect", "of": {"defect": "O vacancy", "site": ["O", "18f", 0.0132, 0.2889, 0.1374]}, "method": {"name": "r²SCAN supercell at one k-point, searched from several starting structures in PBEsol, corrected for its size, and set against HSE06's band edges", "program": "VASP 6.6.1, with our DFT code for the band edges and the permittivity, and pydefect 0.10.1 for the correction", "known_error": "Seven anion vacancies' levels were 0.6 eV from measured ones on average; formation energies were 0.5 eV off for Schottky and Frenkel pairs, nearly all in halides, and a like calculation of neutral oxygen vacancies was 0.8 eV off."}, "notes": ["The remaining notes are on the crystal's structure and ground state.", "The gap in r²SCAN is typically 20 to 30% too narrow, by our tests."], "caution": "Some of these results are doubtful; see the notes after them.", "values": {"host_band_gap_eV": 5.42, "stable_charges": [2, 1, 0], "further_charges_may_be_stable": true, "transition_levels": [{"charges": "+2/+1", "above_valence_band_eV": 3.69, "below_conduction_band_eV": 1.73}, {"charges": "+1/0", "above_valence_band_eV": 3.97, "below_conduction_band_eV": 1.45}], "formation_energy_with_fermi_level_at_valence_band_top_eV": {"+2": -6.7, "+1": -3.01, "0": 0.96}, "formation_energy_with_fermi_level_in_mid_gap_eV": -1.28, "growth_for_these_energies": {"favours_the_defect": "most", "chemical_potentials_from_elements_at_0_K_eV": {"O": -5.42}, "in_equilibrium_with": ["the phases into which the crystal would decompose, in its place", "solid ZrO₂ from the Materials Project", "solid ZrO (structure by analogy)"]}, "opposite_growth": {"chemical_potentials_from_elements_at_0_K_eV": {"O": -1.1}, "in_equilibrium_with": ["the phases into which the crystal would decompose, in its place", "O₂ gas at 1000 K and 1 bar"], "adds_to_formation_energy_eV": 4.32}, "unpaired_electrons": {"+2": 0, "+1": 1, "0": 0}, "capture_of_a_carrier": {"charge_before": 1, "captures": "hole", "zero_phonon_line_eV": 3.69, "relaxation_energy_eV": 1.21, "mean_phonon_energy_meV": 52, "huang_rhys_factor": 23.4, "classical_barrier_to_nonradiative_capture_eV": 1.28, "emission_peak_if_radiative_eV": 2.49, "emission_width_at_300_K_eV": 0.67}}, "structure": {"cell": {"a": 6.479, "c": 27.197}, "sites": [["Ba", "6c", 0, 0, 0.3337], ["Zr", "3a", 0, 0, 0], ["Zr", "18f", 0.0021, 0.3689, 0.8837], ["O", "6c", 0, 0, 0.2342], ["O", "6c", 0, 0, 0.4315], ["O", "18f", 0.0054, 0.2693, 0.9551], ["O", "18f", 0.0132, 0.2889, 0.1374]], "relaxed_in": "r²SCAN", "starting_structure": "a calculated one from the Materials Project"}, "ground_state": {"method": "r²SCAN", "program": "our DFT code", "energy_above_hull_meV_per_atom": 34, "magnetic_order": "none"}, "notes_on_the_results": {"notes": ["Charges from +2 to 0 were calculated, in a supercell of 75 atoms whose images lie 9.8 Å apart. There, at one mean-value k-point, away from Γ, VASP relaxed eight defect structures with PBEsol, and then, with r²SCAN, the best at each charge that the defect held. A relaxation stops, often at its first step in the second functional, once it is predicted to gain under 4 meV more in the first or 8 meV in the second, and that gain is counted. One that runs out of steps may have up to 50 meV left. The size correction (after Kumagai and Oba) uses a static permittivity of 21 to 24 by axis. Of three sites it is on the one that is lowest at a charge of +2, by 0.25 and 0.44 eV in PBEsol. Its other charges were started only there, and on another site its levels may differ. Of the four sites that O has, only three were calculated.", "Aligned by the mean electrostatic potential, HSE06's valence-band top lies 0.71 eV below r²SCAN's, and its conduction-band bottom 0.41 eV above r²SCAN's, whose gap is 4.30 eV with the supercell's settings. Unless it is said below, a deep level stays put while those edges move, so its depth changes by that edge's shift.", "At a charge of +2, its 4 nearest Zr (at first 2.17 to 2.34 Å away) move about 0.2 Å outwards, and its 3 nearest O (at first 2.52 to 2.62 Å away) move by 0.2 to 0.5 Å inwards. At a charge of +1, with one unpaired electron and 68% of the atoms' spin on four Zr, its 4 nearest Zr (at first 2.17 to 2.34 Å away) move about 0.1 Å outwards, and its 3 nearest O (at first 2.52 to 2.62 Å away) move about 0.15 Å inwards. At a charge of 0, its 4 nearest Zr (at first 2.17 to 2.34 Å away) move by under 0.05 Å on average, and its 3 nearest O (at first 2.52 to 2.62 Å away) move about 0.05 Å inwards.", "These energies put the crystal 34 meV per atom above its competing phases of other formulas, so it is taken as level with them, which narrows the chemical potentials' range or fixes them.", "At a charge of +1 the defect can capture a hole from the valence-band top, which frees 3.69 eV. The atoms then move, by 2.7 amu^½ Å in mass-weighted distance, and give 1.21 eV to phonons, so the emission peaks at 2.49 eV. Of that relaxation, 0.34 eV is the correction for the cell's size, mostly for the ions' polarisation beyond it. The motion and its forces are only those within the cell. By the forces that set off that motion, the phonons' mean energy is 52 meV, and so the Huang–Rhys factor is 23. That makes the band 0.59 eV wide at half its height in the cold, and 0.67 eV at 300 K. The two states' parabolas cross 1.3 eV up, which is the classical barrier to capture without light. Any error in HSE06's gap passes into these energies. Stiff modes rule the phonons' mean energy, so the Huang–Rhys factor is a lower bound. The hole is taken from its band's edge, though by this method it first traps itself in this crystal, by 0.58 eV, which would lower the zero-phonon line by as much. In our tests in GaN, this method's emission peaks were 0.15 to 0.9 eV too low.", "No run was made at a negative charge, since the search stops where PBEsol shows no level of the defect's own for more electrons, so such a state isn't ruled out.", "O₂ is taken as no richer than at 1000 K and 1 bar, and all else is at 0 K. With the Fermi level less than 3.35 eV above the valence-band top its energy is below zero, so it would form until it had pushed the Fermi level back.", "HSE06 often makes so wide a gap too narrow, by a few tenths of an eV or, in the widest, by over 2 eV, so levels may lie further from one edge or both than is given, and one just inside the true gap may be missed. The edges' error also passes into the formation energies of charged states, and of those with a shallow or localised carrier."]}, "run_times": {"this_property": ["Our DFT code, r²SCAN single point (25 atoms, 32 k-points): 13 s on 4 vCPUs (Intel Xeon Platinum 8259CL).", "Our DFT code, HSE06 single point with band energies (25 atoms, 25 k-points, bands at 4 k-points): 82 s on 16 vCPUs (AMD EPYC).", "Our DFT code, r²SCAN single point with band energies (25 atoms, 81 k-points, bands at 4 k-points): 16 s on 4 vCPUs (AMD EPYC).", "Our DFT code, r²SCAN DFPT Γ-point phonons, permittivity and Born charges with their ground state (25 atoms, 32 k-points, further k-points of its own for the field's response): 55 s on 16 vCPUs (Intel Xeon).", "pydefect, finite-size charge corrections, 10 runs: 2 to 3 s each on 4 vCPUs (AMD EPYC), summing to 27 s.", "Its runs, timed or not, include those on the perfect crystal, and any on an element, but not those behind its hull of competing phases."]}}